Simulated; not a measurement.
{"formula": "RuAgSn4", "space_group": "I4/mcm", "property": "orbital make-up of the electronic states", "method": {"name": "r²SCAN, with Löwdin's projections of the states", "program": "our DFT code", "known_error": "In our tests on 61 crystals, our DFT code and VASP agreed within 0.05 eV on a centre and 1 point on a share nine times in ten, but another choice of orbitals often changes a share by 10 to 60% of itself, and typically moves a centre by 0.1 eV, or by 0.3 for an early metal's d and 0.7 for a metal's p."}, "notes": ["Our DFT code projects the states on free atoms' orbitals, made orthogonal by Löwdin's method, and our own script averages over energy, so counts and shares are approximate.", "A shell's centre is the mean energy of the middle 80% of its filled states, over all its element's atoms, and its marks are the means around their 10% and 90% points. Its count includes its share of the bonds, so a formally empty shell has one too.", "Energies are from the Fermi level, and states are counted down to −12 eV, or −17 for Sn 5s and Sn 5p. A shell may have gaps between its marks, so its centre is a mean and needn't be a level. Weight in a distant band can pull a mark far out, and the centre too.", "Densities of states are of both spins, and are converged to about 5%, except beside narrow peaks and in dips. Those at the Fermi level are averaged over about 0.1 eV, so beside a steep edge they take in its tail.", "The rest of the states lies in shells that aren't named, such as most elements' outer s, or in no orbital, as between the atoms. Most metals' empty p shells aren't projected on, so their neighbours' counts and shares take in part of that weight.", "These states are calculated without spin–orbit coupling, which would split Sn 5p.", "The remaining notes are on the crystal's structure and ground state.", "r²SCAN puts grey tin, the reference for Sn, about 0.1 eV per atom too far below white tin, the metal (against the real difference in Mehl et al., arXiv:2010.07168). So a metal's formation energy can be about 0.1 eV too high for each Sn atom, as our fit to measured intermetallics also finds, with a wide scatter. That changes its energy above the hull only where elemental Sn is a competing phase."], "values": {"filled_shells": {"Ru 4d": {"electrons_per_atom": 7.6, "centre_eV": -2.16, "lower_mark_eV": -4.8, "upper_mark_eV": -0.8}, "Ag 4d": {"electrons_per_atom": 9.8, "centre_eV": -5.2, "lower_mark_eV": -6.1, "upper_mark_eV": -3.8}, "Sn 5s": {"electrons_per_atom": 1.5, "centre_eV": -7.22, "lower_mark_eV": -10.4, "upper_mark_eV": -2.5}, "Sn 5p": {"electrons_per_atom": 2.5, "centre_eV": -3.49, "lower_mark_eV": -8.3, "upper_mark_eV": -0.7}}, "states_at_the_fermi_level_per_eV_per_atom": 0.39, "mean_states_per_eV_per_atom_in_ranges_from_the_fermi_level": {"−1.5 to 0 eV": 0.58, "−0.3 to 0 eV": 0.42, "0 to 0.3 eV": 0.29, "0 to 1.5 eV": 0.33}, "shares_at_the_fermi_level_percent": {"Sn 5p": 51, "Ru 4d": 26, "Sn 5s": 12, "Ag 4d": 5, "the rest": 6}, "states_at_the_fermi_level_per_eV_per_atom_of_its_element": {"Ru 4d": 0.6, "Ag 4d": 0.12, "Sn 5s": 0.069, "Sn 5p": 0.3}}, "structure": {"cell": {"a": 6.698, "c": 11.449}, "sites": [["Ru", "4a", 0, 0, 0.25], ["Ag", "4c", 0, 0, 0], ["Sn", "16l", 0.1568, 0.6568, 0.1402]], "relaxed_in": "r²SCAN", "starting_structure": "a calculated one, made by putting other elements into a structure from the Materials Project or the Crystallography Open Database and relaxing it with the learned potential PET-OMat"}, "ground_state": {"method": "r²SCAN", "program": "our DFT code", "energy_above_hull_meV_per_atom": 56, "magnetic_order": "none"}, "notes_on_the_results": {"notes": ["Within 1.5 eV of the Fermi level the density of states, per eV and atom and averaged over about 0.1 eV, is highest (0.88) at −1.10 eV. Within 1.5 eV of the Fermi level it is lowest (0.20) at +0.35 eV."]}, "run_times": {"this_property": ["Our DFT code, r²SCAN single point with density of states (12 atoms, 6×6×6 k-mesh, 12×12×12 k-mesh for the density of states): 28 s on 16 vCPUs (AMD EPYC)."]}}